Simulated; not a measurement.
{"formula": "HfNi4", "space_group": "P4/mmm", "property": "relaxed structure and formation energy", "method": {"name": "r²SCAN", "program": "dft", "known_error": "On magnetic metals in our tests, it missed measured formation enthalpies by 0.08 eV per atom and volumes by 2% on average. Its competing phases and elements may have used any of our builds. Put on one zero, their energies agreed within 0.13 meV per atom in nine of ten, but about one magnetic run in fifty ended in another state."}, "notes": ["A learned potential took the relaxation's first steps, and DFT finished it. No distortion of lower symmetry was looked for, except any that an order of spins or orbitals brings, so the crystal may be unstable against one.", "The values with spin–orbit coupling rest on a further run, with no atom moved and the spins started along c. All the others leave it out.", "The hull is built from a list of measured and predicted phases of these elements, in the same method. Most of those were relaxed by a learned potential and then loosely by DFT, which in a few left the potential's cell as it was.", "In our tests the cohesive energies of 22 transition metals missed by 0.4 eV per atom on average, and a compound carries its elements' errors in proportion.", "The states at the Fermi level are averaged over about 0.1 eV.", "A label such as Hf1 counts that element's sites, in the structure's order.", "The formation energy is relative to hcp Hf and ferromagnetic fcc Ni.", "Our list of phases has no other structure of this formula, so none was compared.", "r²SCAN can give a metal moments that are too large, or that the real one lacks, and can choose the wrong order."], "caution": "Some of these results are doubtful; see the notes after them.", "structure": {"cell": {"a": 3.668, "c": 18.139}, "sites": [["Hf", "2g", 0, 0, 0.1911], ["Hf", "2g", 0, 0, 0.3973], ["Ni", "1a", 0, 0, 0], ["Ni", "1c", 0.5, 0.5, 0], ["Ni", "2e", 0, 0.5, 0.5], ["Ni", "2h", 0.5, 0.5, 0.1945], ["Ni", "2h", 0.5, 0.5, 0.3983], ["Ni", "4i", 0, 0.5, 0.0899], ["Ni", "4i", 0, 0.5, 0.2957]], "relaxed_in": "r²SCAN", "before_relaxation": {"source": "a guess, made by putting other elements into another crystal's structure, and relaxing or resizing it with learned potentials", "space_group": "P4/mmm", "cell": {"a": 3.653, "c": 18.187}, "sites": [["Hf", "2g", 0, 0, 0.1923], ["Hf", "2g", 0, 0, 0.3976], ["Ni", "1a", 0, 0, 0], ["Ni", "1c", 0.5, 0.5, 0], ["Ni", "2e", 0, 0.5, 0.5], ["Ni", "2h", 0.5, 0.5, 0.194], ["Ni", "2h", 0.5, 0.5, 0.3981], ["Ni", "4i", 0, 0.5, 0.0905], ["Ni", "4i", 0, 0.5, 0.2959]]}}, "values": {"formation_energy_eV_per_atom": -0.356, "energy_above_hull_meV_per_atom": 45, "cohesive_energy_eV_per_atom": 5.35, "band_gap_eV": 0.0, "states_at_fermi_level_per_eV_per_atom": 0.46, "unenhanced_sommerfeld_coefficient_mJ_per_K2_per_mol_of_atoms": 1.07, "density_g_per_cm3": 11.25, "volume_Å3_per_atom": 12.2, "magnetic_order": "ferromagnetic", "kind_of_order_is_decided_in_this_method": false, "net_moment_μB_per_formula_unit": 0.76, "formation_energy_with_spin_orbit_eV_per_atom": -0.362, "band_gap_with_spin_orbit_eV": 0.0, "states_at_fermi_level_with_spin_orbit_per_eV_per_atom": 0.45, "dimensions_of_bonding": 3, "is_polar": false, "nearest_neighbours_Å": {"Ni–Ni": 2.45, "Hf–Ni": 2.59}, "neighbours": {"Hf1 and Hf2": "12 Ni at 2.59 to 2.64 Å [cuboctahedron]", "Ni1 and Ni2": "12 Ni at 2.45 to 2.59 Å [cuboctahedron]", "Ni3, Ni4 and Ni5": "8 Ni at 2.59 to 2.64 Å and 4 Hf at 2.59 to 2.61 Å [cuboctahedron]", "Ni6": "10 Ni (4 at 2.45, 4 at 2.59 and 2 at 2.64 Å) and 2 Hf at 2.59 Å [cuboctahedron]", "Ni7": "8 Ni (6 at 2.59 and 2 at 2.61 Å) and 4 Hf (2 at 2.60 and 2 at 2.64 Å) [cuboctahedron]"}, "shortest_distances_of_other_pairs_Å": {"Hf–Hf": 3.67}, "lowest_mixture_of_other_formulas": [{"formula": "HfNi3", "space_group": "P6_3/mmc", "share_of_atoms": 0.8, "formation_energy_eV_per_atom": -0.501}, {"formula": "Ni", "share_of_atoms": 0.2}], "energy_above_that_mixture_meV_per_atom": 45}, "notes_on_the_results": {"notes": ["Another state ties with parallel spins, which are shown by convention.", "The relaxed crystal is itself among the listed phases, one built by analogy with a form of HfPt₄.", "The magnetic order is undecided, since the lowest states are too close to rank with confidence."]}, "run_times": {"relaxation_and_ground_state": ["The learned potential PET-OMat, first guess at the structure, which DFT may not use (20 atoms): 8 s on 4 vCPUs (AMD EPYC).", "r²SCAN single point (20 atoms, 36 k-points, spin-polarised): 2.8 min on 4 vCPUs (Intel Xeon).", "r²SCAN single point, 19 runs (spin-polarised, light settings): from 63 s (20 atoms, 256 k-points) to 12 min (40 atoms, 128 k-points) on 16 vCPUs (Intel Xeon), summing to 1.8 h.", "r²SCAN single point, 7 runs (spin-polarised, light settings): from 5.2 min (20 atoms, 256 k-points) to 18 min (40 atoms, 128 k-points) on 32 vCPUs (Intel Xeon), summing to 69 min.", "r²SCAN relaxation (20 atoms, 144 k-points, spin-polarised, 5 steps): 3.4 min on 16 vCPUs (Intel Xeon).", "r²SCAN single point (20 atoms, 256 k-points, light settings): 33 s on 4 vCPUs (Intel Xeon).", "r²SCAN single point, 4 runs (spin-polarised): from 62 s (20 atoms, 392 k-points) to 5.5 min (40 atoms, 128 k-points, light settings) on 16 vCPUs (Intel Xeon), summing to 13 min.", "r²SCAN single point, with its SCF unconverged, 2 runs (40 atoms, 128 k-points, spin-polarised, light settings): 13 to 18 min each on 16 vCPUs (Intel Xeon).", "r²SCAN single point with band energies (20 atoms, 392 k-points, bands at 124 k-points, spin-polarised): 79 s on 16 vCPUs (Intel Xeon).", "r²SCAN single point with density of states (20 atoms, 98 k-points, 784-point k-mesh for the density of states, spin-polarised): 76 s on 16 vCPUs (Intel Xeon).", "r²SCAN+SOC single point with density of states (20 atoms, 98 k-points, 784-point k-mesh for the density of states): 20 min on 16 vCPUs (Intel Xeon).", "Together these used 84 vCPU-hours."]}}